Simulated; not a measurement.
{"property": "capture of carriers at a defect's level", "host": "4H-SiC", "formula": "SiC", "space_group": "P6_3mc", "defect": "Mg on a site of Si next to Sc on a site of Si", "symbol": "Mg_Si–Sc_Si", "level": "(0/-1)", "lies_on": "the hexagonal site of Si and the quasi-cubic site of Si", "series": ["Capture at the levels of Mg_Si–Sc_Si in 4H-SiC", "Capture at the (0/-1) level of Mg_Si in 4H-SiC, alone and with a neighbouring defect", "Capture at the (0/-1) level of Sc_Si in 4H-SiC, alone and with a neighbouring defect"], "method": "Every value is calculated by DFT, and not measured, in our plane-wave PAW DFT code. Each is under its method's name: the screened hybrid HSE06; DD-r²SCAN, which is r²SCAN with a share of 1/ε∞ = 0.151 of unscreened exact exchange; the middle-range hybrid HISS; or plain r²SCAN, whose gap is too narrow. The cell has 160 sites, on r²SCAN's lattice, with a shifted 2×2×2 k-mesh and smooth cutoffs centred on 390 eV (HSE06, DD-r²SCAN, HISS and r²SCAN). Each charge's start came from a search of many sites, shapes and spins in r²SCAN and HSE06, on an earlier build. HSE06 relaxed those starts. To find two states that a downhill path joins, one charge's structure is then given the other charge and relaxed. Each method relaxed both states at those spins, and followed each along the line through the minima, with closed shells kept unpolarised. Lower electronic states were searched for at both minima's structures, and not at the other points. The points take a looser SCF tolerance than the default, which moved a test's energy by under 0.2 meV. Where the carrier leaves its orbital on the defect, the difference of the two curves is extended as a straight line. Levels have Kumagai and Oba's correction (Phys. Rev. B 89, 195205), and count from that method's own band edges. The ions beyond the cell are added, as a second vibration that a point charge displaces, to the relaxation energies, Huang–Rhys factors, light, barriers and cross-sections. Cross-sections follow Alkauskas, Yan and Van de Walle (Phys. Rev. B 90, 075202), on each method's anharmonic curves. All take HSE06's electron–phonon coupling with the bands within 26 meV of the edge, uncorrected for the cell's charge, and a point charge's Sommerfeld factor at HSE06's harmonic mean mass. That analysis is by our own code. There is no spin–orbit coupling, dispersion term, vibrational entropy or narrowing of the gap by vibrations.", "lab_check": {"result": "This kind missed most of the marks that were set before it was compared with measurements. Only its levels passed. The figures are HSE06's, mostly for Si, Ge and GaN, and no gate oxide or silicon nitride was checked.", "levels": "Passed in HSE06 and DD-r²SCAN, and missed in the other two. 55 of 57 were found, and missed by 0.13 eV on average (10% of the gap), and by up to 0.67. DD-r²SCAN's missed by 0.13, HISS's by 0.18 and r²SCAN's by 0.28. Differences within a host missed by 0.14 eV, which is 90% of their mean size, though those over 0.2 eV had the right sign in 93% of pairs. The only three in oxides (Ga₂O₃ and ZnO) were all about 0.4 eV too shallow (34 to 71% of their depth). HSE06's gaps of GaN and AlN are 8% too narrow, and the other hybrids' 5 to 16% too wide. Oxides' gaps may be further off.", "relaxation_energies": "Missed. 20 were too large by 0.17 eV on average (53% of the measured mean), as an offset and not a factor, and the other hybrids' were larger still. In GaN about 0.07 eV of that comes from how the measured ones are defined. Changes within a host were good to 28%, and those over 0.1 eV had the right sign in 96% of pairs. Ten phonon energies were 37% too low, largely as they leave out the ions beyond the cell.", "light": "Missed. All 16 energies were too low, by 0.45 eV on average (17%; DD-r²SCAN's missed by 12% and HISS's by 11%) and by up to 1.3 in ZnO, though changes over 0.2 eV within a host all had the right sign. Ten widths in GaN were within 11% on average, but their order was unreliable.", "cross_sections": "Missed badly. 30 of 44 got a value. The 16 that release under three times their relaxation energy were off by a median factor of 10, and by up to 10⁵. The other 14 were off by a median factor of about 6,000, and by up to 10¹⁰ or more, nearly all too low, as were all 7 at attractive centres.", "barriers": "Missed. The cross-sections' own had a value for only 11, which missed by 0.02 eV on average, or as much as their size. Of the 16 classical barriers on the curves, 8 were under 0.1 eV, and the rest were 0.12 to 2.3 eV. So a high barrier or a small cross-section here doesn't show that the real capture is slow."}, "known_error": "A random sample, of 69 levels of 25 defects, was repeated in HSE06 in a cell about twice as large, at one k-point. In gaps over 2 eV the levels moved by 0.3% of the gap on average, the relaxation energies by 1.5% of their mean and the barriers by 5% of theirs. In narrower gaps those were 1.3%, 7% and 27%, the last mostly in a few cases. Cross-sections typically moved under twofold, but at worst by over 10⁵ (in Ge). By the later, fuller set of those repeats, about one in nine distances between the minima, and one in seven Huang–Rhys factors, moved by 10% or more. Searching 26 crossings in all coordinates changed their barriers by about 20% of their mean, and lowered 5 by over 0.1 eV. In a small cell, VASP's HSE06 repeated 172 sums of the two relaxation energies to 0.3% of their mean in the wider gaps, and to 0.5% in the narrower. In one more it ended in another electronic state, and was 55% higher. A barrier that rests on an extended curve is rough. Searching 61 defects again, with three times the random moves, found a lower state at 7 of their 183 stable charges (4%).", "definitions": "Q is the mass-weighted distance along the straight line from the higher charge's minimum (x = 0) to the lower's (x = 1). A charge's relaxation energy is its energy at the other's structure above its own minimum. Its phonon energy is from the cell's curvature along Q about that minimum, and its Huang–Rhys factor counts the phonons in its relaxation. A barrier on the curves is the least classical energy at which the two states meet, with the carrier at its band's edge. Tunnelling or a crossing off the line can make a real activation energy far lower, and a repulsive centre's field adds to it. Marcus's is (released − λ)²/4λ, for the mean relaxation energy λ, where the two are within twofold. A capture is inverted if it releases more than the final charge's relaxation energy. Light's energies are vertical ones, between the level and that band's edge. They're given where they lie in the gap and both charges keep the carrier on the defect, and don't show that it glows. A width is at half height, for a Gaussian. It takes one vibration along the line for all those in the cell, and so is narrower than they would give wherever soft and stiff ones both take part. A cross-section is for direct capture by many phonons alone, into one final structure, and is the coefficient over √(3kT/m), with the density-of-states mass. It leaves out capture through excited or hydrogen-like states, other vibrations, Auger capture and light, so a real one can be far larger. The carrier is taken to be in its band, though many oxides trap holes by themselves. A host's atom between the sites, with an empty site beside it, has sometimes just swung aside by about 1 Å, with its bonds whole. A small v is a vacancy.", "notes_with_values_in_HSE06_unless_they_name_another_method": ["Some of these results are doubtful; see the notes after them."], "band_gap_eV": {"HSE06": 3.14, "DD-r²SCAN": 3.5, "HISS": 3.68, "r²SCAN": 2.61}, "level_above_valence_band_eV": {"HSE06": 0.62, "DD-r²SCAN": 0.75, "HISS": 0.8, "r²SCAN": 0.32}, "distance_between_the_minima_u½Å": {"HSE06": 0.7, "DD-r²SCAN": 0.71, "HISS": 0.81, "r²SCAN": 0.74}, "longest_move_of_an_atom_Å": {"HSE06": 0.05, "DD-r²SCAN": 0.05, "HISS": 0.08, "r²SCAN": 0.07}, "part_of_each_relaxation_energy_from_ions_beyond_the_cell_eV": 0.09, "states": [{"charge": 0, "net_spin_μB": 3, "structure_in_HSE06": "One Mg lies on a 4-fold site of Si, with 4 C at 2.08 to 2.12 Å. One Sc lies on a 4-fold site of Si, with 4 C at 2.10 to 2.14 Å. Those two atoms are 3.05 Å apart.", "relaxation_energy_eV": {"HSE06": 0.29, "DD-r²SCAN": 0.3, "HISS": 0.36, "r²SCAN": 0.2}, "phonon_energy_meV": {"HSE06": 58, "DD-r²SCAN": 59, "HISS": 61, "r²SCAN": 44}, "Huang_Rhys_factor": {"HSE06": 4.2, "DD-r²SCAN": 4.3, "HISS": 5.2, "r²SCAN": 3.2}}, {"charge": -1, "net_spin_μB": 2, "structure_in_HSE06": "One Mg lies on a 4-fold site of Si, with 4 C at 2.05 to 2.16 Å. One Sc lies on a 4-fold site of Si, with 4 C at 2.09 to 2.14 Å. Those two atoms are 3.06 Å apart.", "relaxation_energy_eV": {"HSE06": 0.32, "DD-r²SCAN": 0.33, "HISS": 0.41, "r²SCAN": 0.23}, "phonon_energy_meV": {"HSE06": 63, "DD-r²SCAN": 64, "HISS": 66, "r²SCAN": 50}, "Huang_Rhys_factor": {"HSE06": 4.4, "DD-r²SCAN": 4.5, "HISS": 5.7, "r²SCAN": 3.5}}], "electron_capture": {"reaction": "Mg_Si–Sc_Si(0) + e⁻ → Mg_Si–Sc_Si(-1)", "centre": "neutral", "energy_released_eV": {"HSE06": 2.52, "DD-r²SCAN": 2.75, "HISS": 2.88, "r²SCAN": 2.29}, "barrier_rests_on_an_extended_curve_in": "HSE06, DD-r²SCAN, HISS and r²SCAN", "barrier_on_the_curves_eV": {"HSE06": "over 2.5", "DD-r²SCAN": "over 2.5", "HISS": "over 2.5", "r²SCAN": "over 2.5"}, "Marcus's_barrier_eV": {"HSE06": "over 2.5", "DD-r²SCAN": "over 2.5", "HISS": "over 2.5", "r²SCAN": "over 2.5"}, "emitted_light_eV": {"HSE06": 2.2, "DD-r²SCAN": 2.42, "HISS": 2.47, "r²SCAN": 2.06}, "its_width_at_0_K_eV": {"HSE06": 0.37, "DD-r²SCAN": 0.38, "HISS": 0.42, "r²SCAN": 0.29}, "absorbed_light_that_frees_the_carrier_eV": {"HSE06": 2.81, "DD-r²SCAN": 3.05, "HISS": 3.25, "r²SCAN": 2.49}, "doubts_on_the_cross_section": "In HSE06 the capture releases over three times its relaxation energy, where one vibration gives far too little, and other routes usually take over.", "direct_multiphonon_cross_section_at_300_K_cm²": {"HSE06": "under 1e-24", "DD-r²SCAN": "under 1e-24", "HISS": "under 1e-24", "r²SCAN": "under 1e-24"}, "in_HSE06": {"coupling_eV_per_u½Å": 0.002, "coupling_taken_at": "Mg_Si–Sc_Si(-1)", "Sommerfeld_factor_at_300_K": 1.0}}, "hole_capture": {"reaction": "Mg_Si–Sc_Si(-1) + h⁺ → Mg_Si–Sc_Si(0)", "centre": "attractive", "energy_released_eV": {"HSE06": 0.62, "DD-r²SCAN": 0.75, "HISS": 0.8, "r²SCAN": 0.32}, "barrier_rests_on_an_extended_curve_in": "HSE06, DD-r²SCAN and r²SCAN", "barrier_on_the_curves_eV": {"r²SCAN": 0.02}, "Marcus's_barrier_eV": {"HSE06": 0.08, "DD-r²SCAN": 0.15, "HISS": 0.11, "r²SCAN": 0.01}, "emitted_light_eV": {"HSE06": 0.33, "DD-r²SCAN": 0.45, "HISS": 0.43, "r²SCAN": 0.12}, "its_width_at_0_K_eV": {"DD-r²SCAN": 0.35}, "absorbed_light_that_frees_the_carrier_eV": {"HSE06": 0.94, "DD-r²SCAN": 1.08, "HISS": 1.21, "r²SCAN": 0.54}, "doubts_on_the_cross_section": "A value over 2.6e-14 cm² passes what s-wave scattering allows at 300 K, so it only shows that the capture is very fast.", "direct_multiphonon_cross_section_at_300_K_cm²": {"HSE06": 6e-14, "DD-r²SCAN": 2e-14, "HISS": 2.8e-14, "r²SCAN": 2.4e-13}, "its_range_among_the_hybrids_in_decades": 0.5, "in_HSE06": {"coupling_eV_per_u½Å": 0.092, "coupling_taken_at": "Mg_Si–Sc_Si(0)", "Sommerfeld_factor_at_300_K": 13.0, "coefficient_at_300_K_cm³_per_s": 5.5e-07, "cross_section_cm²": {"150 K": 1.1e-13, "450 K": 4.8e-14}, "its_activation_energy_near_300_K_eV": -0.02}}, "agreement_between_methods": {"the_level_lies": {"in the gap's lower half": "HSE06, DD-r²SCAN, HISS and r²SCAN"}, "the_lower_barrier_on_the_curves_is": {"the hole's": "HSE06, DD-r²SCAN, HISS and r²SCAN"}, "the_electron's_capture_is": {"inverted": "HSE06, DD-r²SCAN, HISS and r²SCAN"}, "the_hole's_capture_is": {"inverted": "HSE06, DD-r²SCAN, HISS and r²SCAN"}, "range_of_λ_among_the_hybrids_as_percent_of_its_mean": 25}, "atoms_in_HSE06": {"orbital_that_takes_the_carrier": "By Löwdin's projections at x = 0.5 and one k-point, which can make like atoms differ, it has 30% on C5 (mostly p) and 27% on C4 (mostly p), and 10% on the half of the atoms that is furthest from the defect.", "bonds_and_near_distances_that_change_most_Å_from_0_to_-1": ["C5–Mg1 2.108 → 2.047", "C4–Mg1 2.103 → 2.050", "C5–Si2 1.859 → 1.817", "Si3–C4 1.858 → 1.818", "C6–Mg1 2.123 → 2.156", "Si1–C5 1.855 → 1.830"], "columns": "atom | place at x = 0, in Å from the defect's middle | move to x = 1, in Å | moments at x = 0 and 1, in μB | Bader charges likewise", "nearest_atoms": ["Mg1 | -0.76 0.43 -1.25 | -0.03 0.02 0.00 | 0.17 0.10 | 1.60 1.61", "Sc1 | 0.76 -0.43 1.25 | 0.00 0.00 -0.01 | 0.10 0.10 | 1.79 1.78", "C1 | -1.02 0.58 0.81 | 0.00 0.00 0.03 | 0.50 0.51 | -2.29 -2.26", "C2 | 0.76 -2.44 0.64 | 0.00 0.00 0.00 | 0.01 0.01 | -2.77 -2.77", "C3 | 2.51 0.57 0.64 | 0.00 0.00 0.00 | 0.01 0.01 | -2.77 -2.77", "C4 | -0.78 2.44 -1.89 | 0.02 -0.03 0.02 | 0.33 0.07 | -2.58 -2.84", "C5 | -2.52 -0.55 -1.89 | 0.04 0.00 0.03 | 0.35 0.06 | -2.57 -2.85", "C6 | 1.00 -0.57 -1.86 | 0.01 0.00 0.01 | 0.41 0.44 | -2.48 -2.46", "C7 | 0.75 -0.43 3.39 | 0.00 0.00 -0.01 | 0.01 0.01 | -2.75 -2.76", "Si1 | -2.34 -0.45 -3.73 | -0.01 -0.01 0.05 | 0.03 0.01 | 2.87 2.87", "Si2 | -2.33 -2.25 -1.17 | -0.02 0.02 -0.02 | 0.03 0.00 | 2.85 2.87", "Si3 | 0.78 3.14 -1.17 | -0.03 0.01 -0.02 | 0.03 0.00 | 2.86 2.87", "Si4 | -3.90 0.46 -1.17 | 0.03 -0.03 -0.02 | 0.03 0.01 | 2.86 2.86"]}, "curves_in_HSE06": {"columns": "x | Q in u½Å | the cell's energy in eV above its own minimum, of Mg_Si–Sc_Si(0) | of Mg_Si–Sc_Si(-1). Brackets mark a point that the curve leaves out, as one charge's electrons are changing their state there or before it, and a dash one that wasn't obtained.", "points": ["-3.72 | -2.62 | 2.597 | –", "-2.70 | -1.90 | 1.391 | –", "-1.74 | -1.23 | 0.592 | –", "-0.83 | -0.59 | 0.138 | (0.407)", "0.00 | 0.00 | 0.000 | 0.229", "0.25 | 0.18 | 0.013 | 0.130", "0.50 | 0.35 | 0.050 | 0.059", "0.75 | 0.53 | 0.113 | 0.015", "1.00 | 0.70 | 0.201 | 0.000", "1.77 | 1.25 | (0.610) | 0.145", "2.57 | 1.81 | (1.086) | 0.607", "3.37 | 2.37 | – | 1.405", "4.20 | 2.96 | – | 2.604"]}, "host_crystal": {"primitive_cell_Å": ["3.0779 0.0000 0.0000", "-1.5390 2.6655 0.0000", "0.0000 0.0000 10.0772"], "supercell_matrix": [[0, 4, 0], [2, -1, -1], [-5, -2, 0]], "nearest_image_Å": 12.3, "means_over_directions_in_r²SCAN": {"optical_permittivity": 6.64, "static_permittivity": 10.0, "mean_longitudinal_optical_phonon_meV": 121}, "masses_of_one_band_and_valley_in_HSE06": {"electron": {"density_of_states": 0.35, "harmonic_mean": 0.34}, "hole": {"density_of_states": 1.6, "harmonic_mean": 0.68}}}, "notes_on_the_results": {"notes_with_values_in_HSE06_unless_they_name_another_method": ["In the search for starts Mg_Si–Sc_Si(0) had another spin within 0.1 eV, so its spin is undecided.", "In r²SCAN the search's lowest Mg_Si–Sc_Si(0) had a net spin of 1 μB, but that method's values here are at HSE06's spin.", "This Mg_Si–Sc_Si(-1) lies 0.03 eV above the lowest that was found at that charge. The level between the two charges' lowest states is at 0.59 eV from the valence band's edge.", "In the search for starts Mg_Si–Sc_Si(-1) had another spin within 0.1 eV, so its spin is undecided."]}, "run_times": ["HSE06 relaxation and search for lower electronic states in our DFT code, 3 runs (160 atoms): 30 to 32 s each on one H100.", "HSE06 in our DFT code: both charges' relaxations, the points of both curves, and the searches for lower electronic states (160 atoms): 232 s on one H100.", "HSE06 relaxation of the perfect supercell, and band edges in the primitive cell, in our DFT code (160 atoms): 12 s on one H200.", "HSE06 electron–phonon couplings with the band edges in our DFT code (160 atoms): 136 s on one H100.", "DD-r²SCAN in our DFT code: both charges' relaxations, the points of both curves, and the searches for lower electronic states (160 atoms): 280 s on one H100.", "DD-r²SCAN relaxation of the perfect supercell, and band edges in the primitive cell, in our DFT code (160 atoms): 15 s on one H100.", "HISS in our DFT code: both charges' relaxations, the points of both curves, and the searches for lower electronic states (160 atoms): 325 s on one H100.", "HISS relaxation of the perfect supercell, and band edges in the primitive cell, in our DFT code (160 atoms): 33 s on one H200.", "r²SCAN in our DFT code: both charges' relaxations, the points of both curves, and the searches for lower electronic states (160 atoms): 1,339 s on 32 vCPUs (AMD EPYC 9755).", "r²SCAN relaxation of the perfect supercell, and band edges in the primitive cell, in our DFT code (160 atoms): 17 s on 32 vCPUs (AMD EPYC)."]}